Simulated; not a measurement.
{"formula": "V8Al7", "space_group": "P4_2/mnm", "property": "plasma frequency and Fermi velocity", "method": {"name": "r²SCAN", "program": "The DFT code and BoltzTraP2 26.3.1", "known_error": "In our tests on 28 metals, its plasma frequencies missed the measured ones by 13% in the median and were mostly too high, most of all in the magnets Fe and FeSn, at 1.7 and 2.6 times the measured."}, "notes": ["BoltzTraP2 interpolated the bands from 858 irreducible k-points. The sums over the Fermi surface are at 300 K, without spin–orbit coupling. The plasma frequency is Drude's, unscreened. All electrons are taken to have one mean free path λ, which isn't calculated. Correlations that make electrons heavier are left out.", "These are the figures of the magnetic order that is given, and can change much with that order.", "The remaining notes are on the crystal's structure and ground state.", "r²SCAN can give a metal moments that are too large, or that the real one lacks, and can choose the wrong order."], "values": {"plasma_frequency_eV": 1.48, "rms_fermi_velocity_1e5_m_per_s": 1.29, "resistivity_times_mean_free_path_1e-16_ohm_m2": 34.1, "lowest_plasma_frequency_eV": 1.21, "highest_plasma_frequency_eV": 1.9, "resistivity_times_mean_free_path_along_best_axis_1e-16_ohm_m2": 24.1, "resistivity_times_mean_free_path_along_worst_axis_1e-16_ohm_m2": 42.9}, "structure": {"cell": {"a": 9.402, "c": 4.874}, "sites": [["V", "8i", 0.1189, 0.4671, 0], ["V", "8j", 0.1822, 0.1822, 0.2476], ["Al", "2a", 0, 0, 0], ["Al", "4f", 0.3923, 0.3923, 0], ["Al", "8i", 0.0647, 0.7314, 0]], "relaxed_in": "r²SCAN", "starting_structure": "a calculated one from the Open Quantum Materials Database"}, "ground_state": {"method": "r²SCAN", "program": "dft", "energy_above_hull_meV_per_atom": 113, "magnetic_order": "antiferromagnetic"}, "notes_on_the_results": {"notes": ["The plasma frequency is 1.21 eV in the ab plane and 1.90 along c, with a root mean square of 1.48. On their own k-mesh, these sums have 0.72 states per eV and atom at the Fermi level.", "The resistivity times λ is 42.9 × 10⁻¹⁶ Ω m² in the ab plane and 24.1 along c, with a harmonic mean of 34.1."]}, "run_times": {"this_property": ["r²SCAN single point with band energies, 11 runs (30 atoms, 250 k-points, spin-polarised): from 98 s (bands at 30 k-points) to 9.8 min (bands at 320 k-points) on 16 vCPUs (Intel Xeon), summing to 60 min.", "BoltzTraP2, band interpolation and Boltzmann transport, 5 runs (30 atoms): from 4 s (30 bands, 30 irreducible k-points) to 15 s (30 bands, 858 irreducible k-points) on 4 vCPUs, summing to 33 s.", "Together these used 16 vCPU-hours."]}}